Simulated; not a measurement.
{"formula": "BaFeMo2O8", "space_group": "C2/m", "property": "band gap", "method": {"name": "HSE06, without phonons or spin–orbit coupling", "program": "dft", "known_error": "In our tests on 44 magnetic insulators of 3d metals, HSE06 missed the measured gap, mostly an edge of absorption, by 0.7 eV on average, and was usually too wide."}, "notes": ["Those differ slightly, which adds to the error of any difference between the runs, and can by itself fail a check.", "The least direct gap is taken within one spin.", "Coordinates of k are in the reciprocal axes of the conventional cell.", "The remaining notes are on the crystal's structure and ground state.", "r²SCAN+U can choose the wrong magnetic order, or give one to a crystal that really has none.", "With a U, an order of the d orbitals can distort a crystal far more than it really does."], "caution": "The crystal's structure or ground state is in some doubt; see the notes after the results.", "structure": {"cell": {"a": 9.983, "b": 5.801, "c": 7.087, "beta": 90.79}, "sites": [["Ba", "2a", 0, 0, 0], ["Fe", "2c", 0, 0, 0.5], ["Mo", "4i", 0.335, 0, 0.2441], ["O", "4i", 0.1667, 0, 0.3184], ["O", "4i", 0.3312, 0, 0.9972], ["O", "8j", 0.0792, 0.2464, 0.6833]], "relaxed_in": "r²SCAN+U (U = 2.5 eV on Fe and 2.7 eV on Mo)", "starting_structure": "a calculated one from the Alexandria database"}, "values": {"band_gap_eV": 2.37, "gap_type": "indirect, but nearly direct", "valence_top_at": "zone-boundary point k = (0, 0, 0.5)", "conduction_bottom_at": "Γ", "least_direct_gap_eV": 2.39, "least_direct_gap_at": "Γ", "sizes_of_the_largest_moments_within_atomic_spheres_μB": {"Fe": 3.48}}, "ground_state": {"method": "r²SCAN+U", "program": "dft", "energy_above_hull_meV_per_atom": 39, "band_gap_eV": 1.94, "magnetic_order": "ferromagnetic", "kind_of_order_is_decided_in_this_method": false}, "notes_on_the_results": {"notes": ["Both edges belong to the minority spin.", "The remaining notes are on the crystal's structure and ground state.", "The crystal's relaxation began in space group P-3m1 with 12 atoms in the primitive cell, and didn't keep that symmetry.", "The magnetic order is undecided, since the lowest states are too close to rank with confidence.", "The gap depends on the order: in r²SCAN+U and on the same k-points, another state, with opposed spins and no net moment, has a gap that is 0.16 eV wider."]}, "run_times": {"this_property": ["HSE06 single point with band energies (12 atoms, 36 k-points, bands at 3 k-points, spin-polarised): 57 s on 16 vCPUs (AMD EPYC).", "PBEsol+U single point, 2 runs (12 atoms, 18 k-points, spin-polarised): 10 s each on 4 vCPUs (AMD EPYC).", "PBEsol+U search for the lowest filling of the orbitals (12 atoms, 18 k-points, spin-polarised, light settings): 44 s on 4 vCPUs (AMD EPYC).", "HSE06 single point with band energies (12 atoms, 36 k-points, bands at 3 k-points, spin-polarised): 3.1 min on 16 vCPUs (AMD EPYC).", "Together these used 70 vCPU-minutes."]}}